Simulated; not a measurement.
{"formula": "Au2S", "space_group": "Pn-3m", "property": "infrared spectrum", "method": {"name": "r²SCAN, from the harmonic vibrations at Γ and the Born charges", "program": "dft", "known_error": "In our tests of r²SCAN on 200 measured infrared and Raman lines of 41 crystals, half of the frequencies were within 1.6% and nine in ten within 7%, soft ones worst, but no intensity was compared with a measurement."}, "notes": ["The lines are at their harmonic, transverse frequencies. Stability away from Γ wasn't calculated. Intensities are areas, averaged over directions and for a mole of the formula as it's written. A relative one has the largest as 100, and is null where symmetry forbids the line. Only the main shares of the kinetic energy are given. A line with no motion named may still stretch bonds.", "The values leave out spin–orbit coupling.", "The remaining notes are on the crystal's structure and ground state.", "The gap in r²SCAN is typically 20 to 30% too narrow, by our tests.", "With spin–orbit coupling a gap in r²SCAN is usually too narrow, so it needn't be nearer the real one than the gap without."], "caution": "The crystal's structure or ground state is in some doubt; see the notes after the results.", "values": {"infrared_active_lines": 2, "strongest_line_cm-1": 96, "its_intensity_km_per_mol": 5.01, "total_intensity_km_per_mol": 7.37, "highest_polar_longitudinal_frequency_cm-1": 399, "lines": [{"frequency_cm-1": 30, "symmetry": "T2u", "relative_intensity": null, "raman_active": false, "kinetic_energy": "Au 100%"}, {"frequency_cm-1": 72, "symmetry": "Eu", "relative_intensity": null, "raman_active": false, "kinetic_energy": "Au 100%"}, {"frequency_cm-1": 96, "symmetry": "T1u", "relative_intensity": 100, "raman_active": false, "kinetic_energy": "Au 94%"}, {"frequency_cm-1": 164, "symmetry": "A2u", "relative_intensity": null, "raman_active": false, "kinetic_energy": "Au 100%"}, {"frequency_cm-1": 374, "symmetry": "T2g", "relative_intensity": null, "raman_active": true, "kinetic_energy": "S 100%", "motion": "stretches Au–S"}, {"frequency_cm-1": 399, "symmetry": "T1u", "relative_intensity": 47, "raman_active": false, "kinetic_energy": "S 87%", "motion": "stretches Au–S"}]}, "structure": {"origin_choice": 2, "cell": {"a": 5.279}, "sites": [["Au", "4b", 0, 0, 0], ["S", "2a", 0.25, 0.25, 0.25]], "relaxed_in": "r²SCAN", "starting_structure": "a measured one from the Crystallography Open Database"}, "ground_state": {"method": "r²SCAN", "program": "dft", "energy_above_hull_meV_per_atom": 0, "magnetic_order": "none"}, "notes_on_the_results": {"notes": ["By symmetry, the optical modes are T2g, seen in Raman spectra alone; 2T1u, seen in infrared spectra alone; and A2u + Eu + T2u, seen in neither.", "The Born charges, as means over directions and each element's atoms, are 0.05 for Au and −0.09 for S. A flat surface's strongest phonon polariton, at which the permittivity is −1, lies at 96 cm⁻¹.", "The remaining notes are on the crystal's structure and ground state.", "Its volume ends 16% larger than in the measured structure from which it began, which is beyond the usual error."]}, "run_times": {"this_property": ["r²SCAN DFPT Γ-point phonons, permittivity and Born charges with their ground state (6 atoms, 5×5×5 k-mesh, 5×5×5 k-mesh for the density and further k-points of its own for the field's response): 28 s on 4 vCPUs (AMD EPYC 9R45)."]}}